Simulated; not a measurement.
{"formula": "KMnPO4", "space_group": "P-1", "property": "altermagnetism and spin splitting", "method": {"name": "r²SCAN+U (U = 1.7 eV on Mn)", "program": "dft", "known_error": "Its classing of a given order agreed with a second analysis for all 137 antiferromagnets in our tests, so it is as sure as the calculated order and structure."}, "notes": ["The remaining notes are on the crystal's structure and ground state.", "In our tests on oxides of divalent Mn or Ni, the gap in r²SCAN with a U was mostly too narrow, by up to 1.8 eV.", "r²SCAN+U can choose the wrong magnetic order, or give one to a crystal that really has none."], "caution": "The crystal's structure or ground state is in some doubt; see the notes after the results.", "values": {"is_altermagnet": false, "largest_spin_moment_within_a_sphere_μB": 4.12}, "structure": {"cell": {"a": 5.49, "b": 8.647, "c": 8.846, "alpha": 87.6, "beta": 89.26, "gamma": 87.82}, "sites": [["K", "2i", 0.2175, 0.0079, 0.1702], ["K", "2i", 0.2387, 0.502, 0.3196], ["Mn", "2i", 0.2759, 0.6756, 0.8951], ["Mn", "2i", 0.312, 0.1552, 0.5816], ["P", "2i", 0.2174, 0.7974, 0.5546], ["P", "2i", 0.23, 0.2996, 0.9069], ["O", "2i", -0.0025, 0.7201, 0.4883], ["O", "2i", 0.0392, 0.7413, 0.0627], ["O", "2i", 0.1737, 0.8282, 0.7234], ["O", "2i", 0.2405, 0.4582, 0.8222], ["O", "2i", 0.2641, 0.9531, 0.4667], ["O", "2i", 0.3523, 0.1727, 0.8112], ["O", "2i", 0.3619, 0.3019, 0.0606], ["O", "2i", 0.4491, 0.6941, 0.5328]], "relaxed_in": "r²SCAN+U (U = 1.7 eV on Mn)", "starting_structure": "a calculated one from the Materials Project"}, "ground_state": {"method": "r²SCAN+U", "program": "dft", "energy_above_hull_meV_per_atom": 0, "magnetic_order": "antiferromagnetic"}, "notes_on_the_results": {"notes": ["In the calculated order, spins are opposed in all of the Mn2–Mn2 pairs at 3.66 Å and in none of the Mn1–Mn1 pairs at 4.22 Å. An element's sites are numbered as they come in the structure. The real crystal's pattern can be another.", "It isn't an altermagnet, since a translation takes one spin's atoms to the other's, which makes the two spins' bands the same at every k-point. None of the orders that were searched is one.", "The remaining notes are on the crystal's structure and ground state.", "In rougher runs, whose k-points may differ, another magnetic order has nearly the lowest one's energy, and a gap in r²SCAN+U that is about 0.4 eV narrower."]}}